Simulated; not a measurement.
{"formula": "Ca3MoN3", "space_group": "P6_3/m", "property": "magnetic ground state among collinear orders", "method": {"name": "r²SCAN", "program": "dft", "known_error": "On metals with no moment on V to Ni or in an f shell in our tests, it told rightly whether a magnet has a net moment or is an antiferromagnet in 4 of 7, gave moments to 7 of 18 that have no magnetic order, and made weak magnets' moments several times too large. Its competing phases and elements may have used one too. Put on one zero, their energies agreed within 0.13 meV per atom in nine of ten, but about one magnetic run in fifty ended in another state."}, "notes": ["The moments are spins alone, and a site's is that within a sphere whose radius is about 0.4 of its atom's shortest bond.", "The polarisation is averaged over about 0.1 eV.", "r²SCAN can give a metal moments that are too large, or that the real one lacks, and can choose the wrong order."], "caution": "Some of these results are doubtful; see the notes after them.", "values": {"magnetic_order": "ferromagnetic", "kind_of_order_is_decided_in_this_method": false, "net_moment_μB_per_formula_unit": 0.92, "magnetisation_T": 0.087, "site_moments_μB": {"Ca": 0.04, "Mo": 0.1}, "spin_polarisation_at_fermi_level_percent": 52, "list_of_orders": [{"order": "parallel spins", "energy_meV_per_magnetic_atom": 0}, {"order": "no moments", "energy_meV_per_magnetic_atom": 82}]}, "structure": {"cell": {"a": 7.502, "c": 5.055}, "sites": [["Ca", "6h", 0.3453, 0.1072, 0.25], ["Mo", "2c", "1/3", "2/3", 0.25], ["N", "6h", 0.1231, 0.7291, 0.25]], "relaxed_in": "r²SCAN", "starting_structure": "a calculated one from the Materials Project"}, "ground_state": {"method": "r²SCAN", "program": "dft", "energy_above_hull_meV_per_atom": 66}, "notes_on_the_results": {"notes": ["By their coarse meshes of k-points, the list's energies can be several meV off.", "The crystal lies 66 meV per atom above another structure of this formula, one built by analogy with a form of Ca₃CrN₃, in space group Cmcm.", "The magnetic order is undecided, since no order with opposed spins was tried. The values are for parallel spins.", "This is the lowest state found from two collinear starts. The list's distances and energies, per Mo, are from rougher runs with fewer k-points, on the structure relaxed from parallel spins. With the two compared states relaxed and with the full k-points, the best other state lies 60 meV per Mo higher. Most of the moment lies outside the spheres of the atoms that count as magnetic, so these energies aren't couplings between those atoms' spins.", "It isn't a half-metal: the minority spin has a gap of 1.70 eV, but the Fermi level lies 0.10 eV above it."]}}